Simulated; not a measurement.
{"formula": "MnH2Cl2", "space_group": "C2/m", "property": "magnetic ground state among collinear orders", "method": {"name": "r²SCAN+U+rVV10 (U = 1.7 eV on Mn)", "program": "dft", "known_error": "On oxides and halides with a U in our tests, it told rightly whether a magnet has a net moment or is an antiferromagnet in 158 of 184, missed measured ordered moments by 0.3 μB on average, and gave an order to 10 of 11 that really have none. Its competing phases and elements may have used any of our builds. Put on one zero, their energies agreed within 0.13 meV per atom in nine of ten, but about one magnetic run in fifty ended in another state."}, "notes": ["The moments are spins alone, and a site's is that within a sphere whose radius is about 0.4 of its atom's shortest bond.", "In our tests on five chlorides and bromides, the gap in r²SCAN with a U was up to 1.5 eV too narrow."], "caution": "Some of these results are doubtful; see the notes after them.", "structure": {"cell": {"a": 6.384, "b": 3.688, "c": 8.172, "beta": 90.67}, "sites": [["Mn", "2a", 0, 0, 0], ["H", "4i", 0.0561, 0, 0.513], ["Cl", "4i", 0.3309, 0, 0.8294]], "relaxed_in": "r²SCAN+U+rVV10 (U = 1.7 eV on Mn)", "starting_structure": "a calculated one from the Alexandria database"}, "values": {"magnetic_order": "ferromagnetic", "kind_of_order_is_decided_in_this_method": false, "net_moment_μB_per_formula_unit": 5.0, "magnetisation_T": 0.61, "site_moments_μB": {"Mn": 4.5, "Cl": 0.08}, "list_of_orders": [{"order": "spins opposed in none of the Mn–Mn pairs at 3.69 Å and all at 8.17 Å", "energy_meV_per_magnetic_atom": 0.0}, {"order": "spins opposed in none of the Mn–Mn pairs at 3.69 Å and half at 8.17 Å", "energy_meV_per_magnetic_atom": 0.0}, {"order": "parallel spins", "energy_meV_per_magnetic_atom": 0}, {"order": "spins opposed in 1/3 of the Mn–Mn pairs at 3.69 Å and none at 8.17 Å", "energy_meV_per_magnetic_atom": 0.6}]}, "ground_state": {"method": "r²SCAN+U+rVV10", "program": "dft", "energy_above_hull_meV_per_atom": 8}, "notes_on_the_results": {"notes": ["By their coarse meshes of k-points, the list's energies can be several meV off.", "The lowest orders that were compared lie within 1 meV per magnetic atom of each other, so in this method the crystal would order only below about 10 K, if at all, unless other pairs of spins couple more strongly.", "The magnetic order is undecided, since the lowest states are too close to rank with confidence. One of them has opposed spins and no net moment, and the values are for another.", "This is the lowest state found from ten collinear starts. The list's distances and energies, per Mn, are from rougher runs with fewer k-points, on the structure relaxed from parallel spins. With the full k-points, and relaxed only where that promised a gain, the best other state lies within 0.1 meV per Mn of it. In the rougher runs, an opposed order at +1.9 meV per Mn has a gap in r²SCAN+U+rVV10 that is 0.53 eV wider than parallel spins'. The list leaves out further states, from +0.6 up."]}}